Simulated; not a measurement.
{"formula": "PtCuGa", "space_group": "C2/m", "property": "electric field gradients and quadrupole couplings", "method": {"name": "r²SCAN", "program": "dft", "known_error": "These runs use's own PAW data, which differ from the ground state's."}, "notes": ["The gradients are for atoms at rest. Vzz is the tensor's principal value of largest size. A coupling is the size of eQVzz/h, for the isotope's tabulated quadrupole moment Q (Stone, IAEA, INDC(NDS)-0833, 2021).", "Spin–orbit coupling is left out, which can move the gradients at and beside Pt. In our tests it moved some heavy elements' by next to nothing, and Bi's in Bi₂Se₃ by over half.", "We haven't compared a gradient at Pt with measurement, so the known error doesn't cover it."], "caution": "Some of these results are doubtful; see the notes after them.", "values": {"sites": {"Pt": {"Vzz_1e21_V_per_m2": -10.6, "asymmetry": 0.75, "Vzz_axis": "along a"}, "Cu": {"Vzz_1e21_V_per_m2": 1.73, "asymmetry": 0.83, "isotope": "63Cu", "quadrupole_coupling_size_MHz": 9.22, "highest_NQR_line_MHz": 5.11}, "Ga": {"Vzz_1e21_V_per_m2": 6.42, "asymmetry": 0.23, "isotope": "69Ga", "quadrupole_coupling_size_MHz": 26.5, "highest_NQR_line_MHz": 13.4}}}, "structure": {"cell": {"a": 8.935, "b": 3.921, "c": 5.223, "beta": 113.76}, "sites": [["Pt", "4i", 0.1738, 0, 0.1264], ["Cu", "4i", 0.4999, 0, 0.2492], ["Ga", "4i", 0.1628, 0, 0.6082]], "relaxed_in": "r²SCAN", "starting_structure": "a calculated one from the Alexandria database"}, "ground_state": {"method": "r²SCAN", "program": "dft", "energy_above_hull_meV_per_atom": 102, "magnetic_order": "none"}, "notes_on_the_results": {"notes": ["By Löwdin's projections in the DFT code, Pt's d orbitals hold 9.11 electrons, and dxy + dx²−y² − (dxz + dyz)/2 − dz² is −0.04, with z along the axis of Vzz. These counts move charge from anions to cations, so they compare only between sites with like neighbours, and to about 0.03 electron. A positive imbalance makes Vzz more positive, but uneven p orbitals, which aren't counted, often outweigh it.", "The gradient at Pt is what is left of large parts that cancel.", "At Cu and Ga, a coarser mesh of k-points may change the gradient by up to a quarter, or by 0.04 × 10²¹ V/m² where it is small.", "Where the asymmetry is near 1, Vzz's sign and axis say little."]}, "run_times": {"this_property": ["r²SCAN single point with electric field gradients (6 atoms, 4,992 k-points): 63 s on 16 vCPUs (Intel Xeon).", "r²SCAN single point with electric field gradients on a coarser k-mesh as a check (6 atoms, 2,304 k-points): 69 s on 4 vCPUs (Intel Xeon).", "r²SCAN single point (6 atoms, 1,080 k-points): 57 s on 4 vCPUs (Intel Xeon).", "Together these used 25 vCPU-minutes."]}}